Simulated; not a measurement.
{"formula": "Y3Pt2AuIn3", "space_group": "P-62m", "property": "relaxed structure and formation energy", "method": {"name": "r²SCAN", "program": "dft", "known_error": "On alloys and other crystals with few anions or none in our tests, it missed measured formation enthalpies by 0.05 eV per atom and volumes by 1.5% on average. Its competing phases and elements may have used any of our builds. Put on one zero, their energies agreed within 0.13 meV per atom in nine of ten, but about one magnetic run in fifty ended in another state."}, "notes": ["A learned potential took the relaxation's first steps, and DFT finished it. No distortion of lower symmetry was looked for, except any that an order of spins or orbitals brings, so the crystal may be unstable against one.", "The values with spin–orbit coupling rest on a further run, with no atom moved. All the others leave it out.", "The hull is built from a list of measured and predicted phases of these elements, in the same method. Most of those were relaxed by a learned potential and then loosely by DFT, which in a few left the potential's cell as it was.", "In our tests the cohesive energies of 22 transition metals missed by 0.4 eV per atom on average, and a compound carries its elements' errors in proportion.", "The states at the Fermi level are averaged over about 0.1 eV.", "The formation energy is relative to hcp Y (ferromagnetic in r²SCAN, unlike the real metal; the moments lower that metal by about 40 meV per Y atom), fcc Pt, fcc Au and tetragonal In.", "Our list of phases has no other structure of this formula, so none was compared."], "values": {"formation_energy_eV_per_atom": -1.038, "energy_above_hull_meV_per_atom": 7, "cohesive_energy_eV_per_atom": 4.85, "band_gap_eV": 0.0, "states_at_fermi_level_per_eV_per_atom": 0.48, "unenhanced_sommerfeld_coefficient_mJ_per_K2_per_mol_of_atoms": 1.14, "density_g_per_cm3": 10.06, "volume_Å3_per_atom": 21.98, "magnetic_order": "none", "formation_energy_with_spin_orbit_eV_per_atom": -1.037, "band_gap_with_spin_orbit_eV": 0.0, "states_at_fermi_level_with_spin_orbit_per_eV_per_atom": 0.42, "dimensions_of_bonding": 3, "is_polar": false, "nearest_neighbours_Å": {"Au–In": 2.82, "Pt–In": 2.87, "Y–Pt": 3.02}, "neighbours": {"Y": "4 Pt at 3.02 Å, 6 In (2 at 3.15 and 4 at 3.37 Å) and 1 Au at 3.16 Å", "Pt": "3 In at 2.87 Å and 6 Y at 3.02 Å", "Au": "6 In at 2.82 Å and 3 Y at 3.16 Å", "In": "2 Au at 2.82 Å, 2 Pt at 2.87 Å and 6 Y (2 at 3.15 and 4 at 3.37 Å)"}, "shortest_distances_of_other_pairs_Å": {"In–In": 3.61, "Y–Y": 3.8, "Pt–Pt": 3.8, "Au–Au": 3.8}, "lowest_mixture_of_other_formulas": [{"formula": "YPtIn", "space_group": "P-62m", "share_of_atoms": 0.5, "formation_energy_eV_per_atom": -1.126, "structure_is_from": "the Materials Project"}, {"formula": "Y3PtAu2In3", "space_group": "P-62m", "share_of_atoms": 0.5, "formation_energy_eV_per_atom": -0.965, "structure_is_from": "OQMD"}], "energy_above_that_mixture_meV_per_atom": 7}, "structure": {"cell": {"a": 7.754, "c": 3.8}, "sites": [["Y", "3f", 0.4073, 0, 0], ["Pt", "2d", "1/3", "2/3", 0.5], ["Au", "1a", 0, 0, 0], ["In", "3g", 0.7312, 0, 0.5]], "relaxed_in": "r²SCAN", "before_relaxation": {"source": "a calculated one from the Open Quantum Materials Database", "space_group": "P-62m", "cell": {"a": 7.726, "c": 3.91}, "sites": [["Y", "3f", 0.4079, 0, 0], ["Pt", "2d", "1/3", "2/3", 0.5], ["Au", "1a", 0, 0, 0], ["In", "3g", 0.7335, 0, 0.5]]}}, "notes_on_the_results": {"notes": ["No lower state came from starting with parallel or opposed spins."]}, "run_times": {"relaxation_and_ground_state": ["The learned potential PET-MAD, first guess at the structure, which DFT may not use (9 atoms): 9 s on 4 vCPUs (Intel Xeon).", "r²SCAN single point, 10 runs (9 atoms): from 10 s (225 k-points, light settings) to 31 s (225 k-points, spin-polarised, light settings) on 4 vCPUs (AMD EPYC), summing to 2.7 min.", "r²SCAN single point, 4 runs (18 atoms, spin-polarised, light settings): from 10 s (5×5×5 k-mesh) to 29 s (180 k-points) on 16 vCPUs (AMD EPYC), summing to 87 s.", "r²SCAN relaxation (9 atoms, 250 k-points, 5 steps): 27 s on 4 vCPUs (AMD EPYC).", "r²SCAN relaxation (9 atoms, 637 k-points, 7 steps): 19 s on 16 vCPUs (AMD EPYC).", "r²SCAN single point with band energies (9 atoms, 275 k-points, bands at 128 k-points): 11 s on 16 vCPUs (AMD EPYC).", "r²SCAN single point with density of states (9 atoms, 128 k-points, 1,024-point k-mesh for the density of states): 21 s on 4 vCPUs (AMD EPYC).", "r²SCAN+SOC single point with density of states (9 atoms, 128 k-points, 1,024-point k-mesh for the density of states): 25 s on 16 vCPUs (AMD EPYC).", "Together these used 52 vCPU-minutes."]}}